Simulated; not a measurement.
{"formula": "Cs4Y2O4(O2)", "space_group": "C2/m", "property": "band gap", "method": {"name": "HSE06, without phonons or spin–orbit coupling, but for the values that name the coupling", "program": "dft", "known_error": "In our tests on crystals other than halides to which it gave 4 to 6 eV, HSE06 missed 14 measured band gaps by 0.4 eV on average, nearly always too narrow, and 28 edges of absorption by as much, either way."}, "notes": ["Coordinates of k are in the reciprocal axes of the conventional cell."], "values": {"band_gap_eV": 4.04, "gap_type": "indirect", "valence_top_at": "Γ", "conduction_bottom_at": "zone-boundary point k = (0, 1, 0)", "least_direct_gap_eV": 4.09, "least_direct_gap_at": "zone-boundary point k = (0, 1, 0)", "band_gap_with_spin_orbit_eV": 4.04}, "structure": {"cell": {"a": 6.345, "b": 12.085, "c": 6.978, "beta": 105.41}, "sites": [["Cs", "2a", 0, 0, 0], ["Cs", "2d", 0, 0.5, 0.5], ["Cs", "4g", 0, 0.3387, 0], ["Y", "4h", 0, 0.1923, 0.5], ["O", "4i", 0.0619, 0, 0.6079], ["O", "8j", 0.2429, 0.2061, 0.3072]], "relaxed_in": "r²SCAN", "starting_structure": "a calculated one from the Alexandria database"}, "ground_state": {"method": "r²SCAN", "program": "dft", "energy_above_hull_meV_per_atom": 72, "band_gap_eV": 3.16, "magnetic_order": "none"}, "notes_on_the_results": {"notes": ["Spin–orbit coupling doesn't change the gap in r²SCAN on this structure, and so is taken not to change HSE06's."]}, "run_times": {"this_property": ["HSE06 single point with band energies (12 atoms, 3×3×3 k-mesh, bands at 9 k-points): 21 s on 16 vCPUs (Intel Xeon).", "r²SCAN+SOC single point with band energies (12 atoms, 36 k-points, with a search for the band edges over many further k-points): 14 s on 16 vCPUs (Intel Xeon).", "Together these used 9.3 vCPU-minutes.", "Of these, the runs added for a study of the band edges with spin–orbit coupling (methods run: r²SCAN+SOC) used 3.7 vCPU-minutes.", "A calculation may also rest on runs that weren't added for it."]}}